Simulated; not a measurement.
{"formula": "MnCuAu5", "space_group": "P4/mmm", "property": "magnetic moments under pressure", "method": {"name": "r²SCAN, from cells of slightly less and more volume with the shape and atoms relaxed, at 0 K", "program": "dft", "known_error": "In our tests of r²SCAN on three strongly magnetic metals, the net moment's fall with pressure was within 12% of the measured one in two of them, but three times too small in YFe₂, and in 29 crystals whose d ln m/d ln V was 1 or more, another meta-GGA found no magnetic order in half, and typically differed by a factor of two in the rest."}, "notes": ["The values leave out spin–orbit coupling.", "The remaining notes are on the crystal's structure and ground state.", "r²SCAN can give a metal moments that are too large, or that the real one lacks, and can choose the wrong order."], "values": {"log_moment_slope_with_log_volume": 0.2, "hydrostatic_bulk_modulus_GPa": 135}, "structure": {"cell": {"a": 4.11, "c": 7.094}, "sites": [["Mn", "1a", 0, 0, 0], ["Cu", "1d", 0.5, 0.5, 0.5], ["Au", "1c", 0.5, 0.5, 0], ["Au", "4i", 0, 0.5, 0.2812]], "relaxed_in": "r²SCAN", "starting_structure": "a calculated one from the Alexandria database"}, "ground_state": {"method": "r²SCAN", "program": "dft", "energy_above_hull_meV_per_atom": 45, "magnetic_order": "antiferromagnetic"}, "notes_on_the_results": {"notes": ["With 2% less and more volume (steps of 0.02 in ln V), and the shape and atoms relaxed, in the same magnetic order, the pressure changes by +2.84 and −2.54 GPa, which is a bulk modulus of 135 GPa. Each 1% of volume changes a by 0.38% and c by 0.25%.", "The integral of the spin density's size, which is 0.70 μB per atom, changes by −0.40% when squeezed and by +0.39% when stretched, so d ln m/d ln V is 0.20."]}, "run_times": {"this_property": ["r²SCAN relaxation in a fixed cell, 8 runs (14 atoms, 384 k-points, spin-polarised): from 25 s (1 step) to 90 s (3 steps) on 16 vCPUs, summing to 5.5 min."]}}